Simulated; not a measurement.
{"formula": "Pt6Cu5B", "space_group": "Immm", "property": "optical response and colour of a metal", "method": {"name": "r²SCAN", "program": "dft", "known_error": "In our tests on 21 metals, its reflectance near 633 nm missed the measured one by 4 percentage points in the median, but by 19 to 28 in copper, TiN and AuAl₂, and in an earlier test by 38 in VN."}, "notes": ["The spectrum is that of independent particles, without local fields or spin–orbit coupling. The free electrons' damping isn't calculated, but taken as 0.1 eV. The transitions between bands are smeared by 0.1 eV, and their lifetimes, which would smooth peaks and dips, are left out.", "A reflectance is a flat surface's at normal incidence, and the colour is that of its mirror reflection in daylight. They and ε are means over polarisations. The film is free-standing and has that mean ε, and the sunlight is AM1.5G. The sphere is far smaller than the wavelength, and a value for a range is a mean over photon energy.", "r²SCAN puts the filled d bands of Cu too high, so any transitions from them begin too low, in a true metal by some tenths of an eV.", "The lowest plasmon is taken as the first energy at which ε₁ rises through zero with an ε₂ under 2, or under 5 if that zero is sharp."], "values": {"unscreened_plasma_energy_of_free_electrons_eV": 5.18, "least_unscreened_plasma_energy_over_polarisations_eV": 4.75, "polarisation_of_plasmon_and_onset": "along a", "lowest_plasmon_eV": null, "interband_onset_eV": null, "reflectance_percent": {"450 nm": 58, "550 nm": 59, "633 nm": 60, "650 nm": 61}, "permittivity_at_633_nm": {"ε1": -5.1, "ε2": 23}, "interband_ε2": {"0.5 eV": 78, "0.75 eV": 50, "1 eV": 35, "1.25 eV": 27, "1.5 eV": 23, "2 eV": 22, "3 eV": 13, "5 eV": 6.0}, "plasmonic_quality_−ε1/ε2_at_633_nm": 0.22, "colour_CIELAB": {"L*": 81, "a*": 1, "b*": 1, "C*": 1}, "sunlight_absorbed_by_an_opaque_piece_percent": 34, "daylight_through_a_10_nm_film_percent": 21, "width_of_hyperbolic_range_eV": 0.0, "absorption_of_a_small_sphere_in_water_um2_per_um3": {"400 to 700 nm": 15, "700 to 1350 nm": 4.8}, "mean_interband_ε2_from_800_to_2500_nm": 39}, "structure": {"cell": {"a": 4.085, "b": 6.658, "c": 11.498}, "sites": [["Pt", "4g", 0, 0.2921, 0], ["Pt", "8l", 0, 0.2166, 0.3441], ["Cu", "2b", 0, 0.5, 0.5], ["Cu", "4i", 0, 0, 0.1508], ["Cu", "4j", 0.5, 0, 0.3016], ["B", "2c", 0.5, 0.5, 0]], "relaxed_in": "r²SCAN", "starting_structure": "a calculated one from the Alexandria database"}, "ground_state": {"method": "r²SCAN", "program": "dft", "energy_above_hull_meV_per_atom": 86, "magnetic_order": "none"}, "notes_on_the_results": {"notes": ["The free electrons' plasma energy is 5.18 eV (5.7 along a, 5.1 along b and 4.8 along c). The plasmon is given for light polarised along a, where the crystal conducts best. That polarisation's ε₁ first rises through zero at 5.42 eV, but with an ε₂ of 5.5 that is too damped to count as a plasmon. That polarisation has no plasmon up to 24 eV.", "For light polarised along a, the ε₂ of the transitions between bands is already over 1 at 0.3 eV, the lowest energy that is looked at, so no onset is given.", "The absorption of a small sphere of it in water has no strong, clear peak between 0.5 and 5 eV, but rises to 71 μm² per μm³ by 5 eV. The sphere's plasmon needs ε₁ near −3.5 and a small ε₂.", "From 5.12 eV to 6.45 eV, ε₁ is negative for one polarisation and positive for another, and that is the widest of several such stretches. But to count as hyperbolic it has to be larger in size than ε₂ in both, and no such range is 0.05 eV wide. Within that stretch it comes nearest at 5.88 eV, where ε is 0.38 + 5.5i along a, 1.5 + 5.5i along b and −0.47 + 5.9i along c."]}, "run_times": {"this_property": ["r²SCAN single point with independent-particle optics (12 atoms, 432 k-points, 185 bands, k·p interpolation between the k-points): 6.9 min on 4 vCPUs (Intel Xeon)."]}}